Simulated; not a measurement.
{"formula": "PbVOBr4", "space_group": "C2", "property": "band gap", "method": {"name": "HSE06, without phonons or spin–orbit coupling, but for the values that name the coupling", "program": "dft", "known_error": "In our tests on seven magnetic oxides of Ti or V, HSE06's gap was 0.9 to 2.2 eV wider than the measured one."}, "notes": ["Whether the gap is direct is judged in the zone of the magnetic cell, which is twice as large as the crystal's primitive cell and folds its bands.", "Excitations within a partly filled d shell can absorb light far below this gap.", "That is with the moments along c, and is only an estimate, since a magnet's band edges may be other states in the two methods.", "The remaining notes are on the crystal's structure and ground state.", "r²SCAN+U+rVV10 can choose the wrong magnetic order, or give one to a crystal that really has none.", "A U can give moments to a compound with one d electron that really has none, as it does the metal SrVO₃, and VO₂, whose ions really pair."], "structure": {"cell": {"a": 13.168, "b": 3.8, "c": 7.246, "beta": 106.26}, "sites": [["Pb", "2a", 0, 0, 0], ["V", "2b", 0, 0.4353, 0.5], ["O", "2b", 0, 0.006, 0.5], ["Br", "4c", 0.1396, 0.5098, 0.8194], ["Br", "4c", 0.138, 0.5107, 0.3202]], "relaxed_in": "r²SCAN+U+rVV10 (U = 1 eV on V)", "starting_structure": "a calculated one from the Alexandria database"}, "values": {"band_gap_eV": 2.67, "gap_type": "indirect, but nearly direct", "least_direct_gap_eV": 2.69, "band_gap_with_spin_orbit_eV": 2.63, "sizes_of_the_largest_moments_within_atomic_spheres_μB": {"V": 0.74, "O": 0.12}}, "ground_state": {"method": "r²SCAN+U+rVV10", "program": "dft", "energy_above_hull_meV_per_atom": 20, "band_gap_eV": 1.63, "band_gap_with_spin_orbit_eV": 1.59, "magnetic_order": "antiferromagnetic"}, "notes_on_the_results": {"notes": ["The gap with spin–orbit coupling is HSE06's, less the 0.04 eV that the coupling takes from the gap in r²SCAN+U+rVV10 on this structure."]}, "run_times": {"this_property": ["HSE06 single point with band energies (14 atoms, 24 k-points, bands at 6 k-points, spin-polarised): 2.0 min on 16 vCPUs (Intel Xeon)."]}}